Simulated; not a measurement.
{"formula": "Ba3Mg4Ag2", "space_group": "C2/m", "property": "plasma frequency and Fermi velocity", "method": {"name": "r²SCAN", "program": "The DFT code and BoltzTraP2 26.3.1", "known_error": "In our tests on 28 metals, its plasma frequencies missed the measured ones by 13% in the median and were mostly too high, most of all in the magnets Fe and FeSn, at 1.7 and 2.6 times the measured."}, "notes": ["BoltzTraP2 interpolated the bands from 3946 irreducible k-points. The sums over the Fermi surface are at 300 K, without spin–orbit coupling. The plasma frequency is Drude's, unscreened. All electrons are taken to have one mean free path λ, which isn't calculated. Correlations that make electrons heavier are left out."], "structure": {"cell": {"a": 11.9, "b": 5.351, "c": 9.763, "beta": 101.74}, "sites": [["Ba", "2a", 0, 0, 0], ["Ba", "4i", 0.3859, 0, 0.3041], ["Mg", "4i", 0.1218, 0, 0.4284], ["Mg", "4i", 0.2864, 0, 0.917], ["Ag", "4i", 0.3201, 0, 0.6477]], "relaxed_in": "r²SCAN", "starting_structure": "a calculated one from the Alexandria database"}, "values": {"plasma_frequency_eV": 2.86, "rms_fermi_velocity_1e5_m_per_s": 3.36, "resistivity_times_mean_free_path_1e-16_ohm_m2": 22.8, "lowest_plasma_frequency_eV": 2.34, "highest_plasma_frequency_eV": 3.23, "resistivity_times_mean_free_path_along_best_axis_1e-16_ohm_m2": 18.7, "resistivity_times_mean_free_path_along_worst_axis_1e-16_ohm_m2": 32.4}, "ground_state": {"method": "r²SCAN", "program": "dft", "energy_above_hull_meV_per_atom": 84, "magnetic_order": "none"}, "notes_on_the_results": {"notes": ["The plasma frequency is 3.23 eV along b, 2.93 normal to the ab plane and 2.34 along a, with a root mean square of 2.86. On their own k-mesh, these sums have 0.94 states per eV and atom at the Fermi level.", "The resistivity times λ is 18.7 × 10⁻¹⁶ Ω m² along b, 21.1 at 8° from the normal to the ab plane and 32.4 at 8° from a, with a harmonic mean of 22.8."]}, "run_times": {"this_property": ["r²SCAN single point with band energies, 11 runs (9 atoms, 160 k-points): from 12 s (bands at 69 k-points) to 47 s (bands at 1,403 k-points) on 16 vCPUs (AMD EPYC), summing to 5.0 min.", "BoltzTraP2, band interpolation and Boltzmann transport, 4 runs (9 atoms, 6 bands): from 3 s (69 irreducible k-points) to 12 s (1,403 irreducible k-points) on 4 vCPUs (AMD EPYC), summing to 22 s.", "BoltzTraP2, band interpolation and Boltzmann transport (9 atoms, 6 bands, 3,946 irreducible k-points): 59 s on 32 vCPUs (AMD EPYC).", "Together these used 1.9 vCPU-hours."]}}